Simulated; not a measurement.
{"formula": "Zn2TeSe", "space_group": "P-4m2", "property": "point defect", "of": {"defect": "Li on Zn's site"}, "method": {"name": "r²SCAN+rVV10 supercell at one k-point, searched from several starting structures in PBEsol, corrected for its size, and set against HSE06's band edges", "program": "VASP 6.6.1, with our DFT code for the band edges and the permittivity, and pydefect 0.10.1 for the correction", "known_error": "Twenty-four acceptors' levels were 0.26 eV from measured ones on average, and mostly too deep; formation energies were 0.5 eV off for Schottky and Frenkel pairs, nearly all in halides, and a like calculation of neutral oxygen vacancies was 0.8 eV off."}, "notes": ["Charges from +1 to −1 were calculated, in a supercell of 48 atoms whose images lie 11.0 Å apart. There, at one mean-value k-point, away from Γ, VASP relaxed eight defect structures with PBEsol, and then, with r²SCAN+rVV10, the best at each charge that the defect held. A relaxation stops, often at its first step in the second functional, once it is predicted to gain under 4 meV more in the first or 8 meV in the second, and that gain is counted. One that runs out of steps may have up to 50 meV left. The size correction (after Kumagai and Oba) uses a static permittivity of 9.9 to 10.1 by axis.", "Only the nearest neighbours are listed, so longer bonds may be left out.", "The remaining notes are on the crystal's structure and ground state.", "The gap in r²SCAN+rVV10 is typically 20 to 30% too narrow, by our tests.", "With spin–orbit coupling a gap in r²SCAN+rVV10 is usually too narrow, so it needn't be nearer the real one than the gap without."], "caution": "Some of these results are doubtful; see the notes after them.", "values": {"host_band_gap_eV": 1.99, "stable_charges": [0, -1], "transition_levels": [{"charges": "0/-1", "above_valence_band_eV": 0.07, "below_conduction_band_eV": 1.91, "kind": "shallow acceptor"}], "formation_energy_with_fermi_level_at_valence_band_top_eV": {"0": 0.99, "-1": 1.06}, "formation_energy_with_fermi_level_in_mid_gap_eV": 0.07, "growth_for_these_energies": {"favours_the_defect": "most", "chemical_potentials_from_elements_at_0_K_eV": {"Li": -1.84, "Zn": -1.07}, "in_equilibrium_with": ["the phases into which the crystal would decompose, in its place", "elemental Te", "solid Li₂Se from the Materials Project"]}}, "structure": {"cell": {"a": 4.152, "c": 5.847}, "sites": [["Zn", "2g", 0, 0.5, 0.2686], ["Te", "1a", 0, 0, 0], ["Se", "1c", 0.5, 0.5, 0.5]], "relaxed_in": "r²SCAN+rVV10", "starting_structure": "an ordered model of a disordered alloy, made by putting other elements into a structure from the Materials Project or the Crystallography Open Database and relaxing it with the learned potential PET-OMat"}, "ground_state": {"method": "r²SCAN+rVV10", "program": "our DFT code", "energy_above_hull_meV_per_atom": 25, "magnetic_order": "none"}, "repeats": [{"of": "the study of a defect", "report": ["With r²SCAN+rVV10, our DFT code recomputed the charge states that are stable or nearly so, on VASP's structures, with its own PAW files and elemental energies. The conditions of growth, the permittivity and HSE06's shift of the band edges weren't recomputed. Our DFT code's orbitals weren't examined, so VASP's runs decide which states count, and which of them move with a band edge. VASP's values are in brackets. Counting from the valence-band top, it has (0/−1) shallow, about 0.072 eV from the valence-band top by a hydrogen-like model (shallow, about 0.072 eV from the valence-band top by a hydrogen-like model). The defect's formation energy in mid-gap is 0.09 eV (0.07 eV). A shallow level comes from our DFT code's own mass, but the search for a deeper state wasn't repeated.", "VASP finds no donor level, and the states that our DFT code repeated give none. A shallow level is a hydrogen-like estimate from our DFT code's own mass, and the search for a deeper state wasn't repeated."], "run_times": {"this_calculation": ["Our DFT code, r²SCAN+rVV10 single point, 2 runs (48 atoms, 1 k-point): 19 s and 34 s (charged cell) on 4 vCPUs (AMD EPYC).", "pydefect, finite-size charge corrections: 2 s on 4 vCPUs (Intel Xeon).", "Our DFT code, r²SCAN+rVV10 single point with band energies, 2 runs (4 atoms, 245 k-points): 8 s (bands at 26 k-points) and 9 s (bands at 4 k-points) on 4 vCPUs (AMD EPYC).", "Together these used 4.8 vCPU-minutes."]}}], "notes_on_the_results": {"notes": ["Aligned by the mean electrostatic potential, HSE06's valence-band top lies 0.27 eV below r²SCAN+rVV10's, and its conduction-band bottom 0.25 eV above r²SCAN+rVV10's, whose gap is 1.46 eV with the supercell's settings. These values leave out spin–orbit coupling, which narrows the ground state's gap by 0.23 eV. Unless it is said below, a deep level stays put while those edges move, so its depth changes by that edge's shift.", "The level (0/−1) is shallow: no deeper state of its hole was found by a search that began in PBEsol, and a hydrogen-like model with a calculated band mass of 0.53 free-electron masses binds it by roughly 0.072 eV.", "At a charge of −1, it has 2 Se at 2.49 Å and 2 Te at 2.65 Å, where Zn had 2 Se at 2.48 Å and 2 Te at 2.60 Å.", "These energies put the crystal 25 meV per atom above its competing phases of other formulas, which is within the functional's error, so it is taken as level with them, which narrows the chemical potentials' range or fixes them.", "With the Fermi level at the valence-band top, the formation energy is 2.35 eV at a charge of +1. By these runs that charge is never stable, and in a larger cell the defect may not keep it.", "With the Fermi level less than 0.93 eV below the conduction-band bottom its energy is below zero, so it would form until it had pushed the Fermi level back.", "The remaining notes are on the crystal's structure and ground state.", "Another structure of this formula, one from Alexandria in space group I-42d, lies 11 meV per atom below the crystal."]}, "run_times": {"this_property": ["Our DFT code, r²SCAN single point, 2 runs (4 atoms): 8 s (96 k-points) and 14 s (392 k-points) on 4 vCPUs (Intel Xeon).", "Our DFT code, r²SCAN single point with band energies, 3 runs (4 atoms): from 7 s (96 k-points, bands at 3 k-points) to 19 s (96 k-points, bands at 78 k-points) on 4 vCPUs (Intel Xeon), summing to 35 s.", "Our DFT code, HSE06 single point with band energies (4 atoms, 108 k-points, bands at 1 k-point): 13 s on 16 vCPUs (AMD EPYC).", "Our DFT code, r²SCAN DFPT Γ-point phonons, permittivity and Born charges with their ground state (4 atoms, 150 k-points, 968-point k-mesh for the density and further k-points of its own for the field's response): 1.9 min on 4 vCPUs (Intel Xeon).", "pydefect, finite-size charge corrections, 7 runs: 2 to 3 s each on 4 vCPUs (Intel Xeon), summing to 16 s.", "Its runs, timed or not, include those on the perfect crystal, and any on an element, but not those behind its hull of competing phases."]}}